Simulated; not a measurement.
{"formula": "KPb2NpCl8", "space_group": "P2/m", "property": "refractive index and optical absorption", "method": {"name": "r²SCAN+rVV10 by independent particles, moved to HSE06's gap, without excitons, local fields, phonons or spin–orbit coupling", "program": "dft", "known_error": "We have no test on magnets, and in our tests on 54 other crystals with direct gaps over 1.2 eV, it missed the refractive index measured below the gap by 3% on average."}, "notes": ["In a magnet one shift for all transitions is crude, and those within an ion's own shell, which colour many such crystals, are missing. With Pb and Np, spin–orbit coupling could lower the edge by anything from almost nothing to about 1.2 eV, and no value from this spectrum is corrected for that. If p, d or f levels of Pb and Np form a band edge, spin–orbit coupling mixes them, which can brighten a weak or forbidden transition, though not one that parity forbids, and can shrink the spread between polarisations. r²SCAN+rVV10 misplaces the f levels of Np, so the transitions from or to them are unreliable.", "Spin–orbit coupling, which is left out, splits a partly filled f shell, and may change the gap and this spectrum markedly.", "The onsets share the error of HSE06's gap. We have no test on such magnets, and in our tests on four magnetic dioxides of actinides HSE06 missed the measured gap by 0.3 eV on average.", "Coordinates of k are in the reciprocal axes of the conventional cell.", "The remaining notes are on the crystal's structure and ground state.", "A partly filled 5f shell has several states in r²SCAN, and a calculation can end in one that is up to 0.1 eV per atom above the lowest, with another gap and another ranking of the magnetic orders.", "The ground state's moments on neptunium are the spins alone, without the orbital moments that spin–orbit coupling brings. The real moments on neptunium, and their order, may be quite different, or they may vanish.", "r²SCAN puts the filled 5f levels of neptunium too high and the empty ones too low, so the real gap may be much wider than r²SCAN's, as it was by 1.5 to 2 eV in our tests of three dioxides.", "With spin–orbit coupling a gap in r²SCAN+rVV10 is usually too narrow, so it needn't be nearer the real one than the gap without.", "r²SCAN+rVV10 can choose the wrong magnetic order, or give one to a crystal that really has none."], "caution": "The crystal's structure or ground state is in some doubt; see the notes after the results.", "structure": {"cell": {"a": 6.739, "b": 8.86, "c": 6.327, "beta": 90.33}, "sites": [["K", "1a", 0, 0, 0], ["Pb", "2l", 0.5, 0.2449, 0.5], ["Np", "1b", 0, 0.5, 0], ["Cl", "2m", 0.2575, 0, 0.6104], ["Cl", "2n", 0.2341, 0.5, 0.6419], ["Cl", "4o", 0.2535, 0.275, 0.1265]], "relaxed_in": "r²SCAN+rVV10", "starting_structure": "a calculated one from the Alexandria database"}, "values": {"refractive_index_at_long_wavelengths": 1.84, "electronic_permittivity": 3.38, "refractive_index_at_589_nm": 1.89, "refractive_index_at_589_nm_by_polarisation": {"at 19° from c": 1.84, "along b": 1.9, "at 19° from a": 1.92}, "birefringence_at_long_wavelengths": 0.069, "birefringence_at_589_nm": 0.082, "abbe_number": 22, "onset_of_direct_absorption_at_1_per_μm_eV": 3.24, "onset_above_band_gap_eV": 0.2, "onset_of_direct_absorption_at_10_per_μm_eV": 4.3, "direct_absorption_at_589_nm_per_μm": 0, "efficiency_of_an_ideal_solar_cell_0.5_μm_thick_by_direct_absorption_percent": 2.5}, "ground_state": {"method": "r²SCAN+rVV10", "program": "dft", "energy_above_hull_meV_per_atom": 90, "magnetic_order": "ferromagnetic", "kind_of_order_is_decided_in_this_method": false}, "notes_on_the_results": {"notes": ["Every transition is moved up by 1.22 eV, which makes the least direct gap 3.06 eV, as in HSE06. That is also its band gap, to within 0.02 eV.", "The transition across r²SCAN+rVV10's least direct gap, at a point near k = (0.33, 0, 0), is weak: its Kane energy 2|p|²/m is 0.01 eV, as a mean over polarisations. The first transition at that point whose mean Kane energy is 1 eV or more lies 3.04 eV higher.", "Some polarisation reaches 1 per μm at 3.22 eV, and at 3.53 eV all of them do, a spread of 0.30 eV. The first polarisation lies at 39° from a and the last along b, 90° apart.", "Up to 10 eV, the mean ε₂, smoothed by 0.1 eV, has peaks of 0.85 at 4.3 eV and 5.8 at 7.5 eV.", "Sunlight (AM1.5G) offers 1.6 mA/cm² above the band gap of 3.04 eV, of which a film 500 nm thick on a mirror, with no reflection at its front, absorbs 1.0. With only the radiative loss of a perfect absorber with that gap, a film's efficiency would be 2.5%.", "The remaining notes are on the crystal's structure and ground state.", "The magnetic order is undecided, since the lowest states are too close to rank with confidence.", "The gap depends on the order: in r²SCAN+rVV10 and on the same k-points, another state, with opposed spins and no net moment, has a gap that is 0.06 eV wider."]}, "run_times": {"this_property": ["HSE06 single point with band energies, 2 runs (12 atoms, 24 k-points, bands at 5 k-points, spin-polarised): 6.2 to 7.4 min each on 16 vCPUs (Intel Xeon).", "PBEsol+U single point, 2 runs (12 atoms, 8 k-points, spin-polarised): 24 to 52 s each on 4 vCPUs (AMD EPYC).", "PBEsol+U search for the lowest filling of the orbitals (12 atoms, 8 k-points, spin-polarised, light settings): 40 s on 4 vCPUs (Intel Xeon).", "r²SCAN+rVV10 single point with independent-particle optics, 2 runs (12 atoms, 108 k-points, spin-polarised): 2.5 min (1 k-point for the optics, 36 empty bands) and 9.9 min (78 empty bands, k·p interpolation between the k-points) on 16 vCPUs (Intel Xeon).", "Together these used 7.0 vCPU-hours."]}}